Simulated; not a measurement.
{"formula": "LiSH", "space_group": "Ama2", "property": "band gap", "method": {"name": "HSE06, without phonons or spin–orbit coupling, but for the values that name the coupling", "program": "dft", "known_error": "In our tests on crystals other than halides to which it gave 4 to 6 eV, HSE06 missed 14 measured band gaps by 0.4 eV on average, nearly always too narrow, and 28 edges of absorption by as much, either way."}, "structure": {"cell": {"a": 6.114, "b": 5.604, "c": 5.508}, "sites": [["Li", "4a", 0, 0, 0], ["H", "4b", 0.25, 0.0712, 0.4415], ["S", "4b", 0.25, 0.2368, 0.265]], "relaxed_in": "r²SCAN", "starting_structure": "a calculated one from the Alexandria database"}, "values": {"band_gap_eV": 4.66, "gap_type": "direct", "valence_top_at": "Γ", "conduction_bottom_at": "Γ", "least_direct_gap_eV": 4.66, "band_gap_with_spin_orbit_eV": 4.66}, "ground_state": {"method": "r²SCAN", "program": "dft", "energy_above_hull_meV_per_atom": 0, "band_gap_eV": 3.95, "magnetic_order": "none"}, "notes_on_the_results": {"notes": ["Spin–orbit coupling doesn't change the gap in r²SCAN on this structure, and so is taken not to change HSE06's."]}, "run_times": {"this_property": ["HSE06 single point with band energies (6 atoms, 75 k-points, bands at 3 k-points): 7 s on 16 vCPUs (AMD EPYC).", "r²SCAN+SOC single point with band energies (6 atoms, 96 k-points, with a search for the band edges over many further k-points): 6 s on 16 vCPUs (AMD EPYC).", "Together these used 3.5 vCPU-minutes.", "Of these, the runs added for a study of the band edges with spin–orbit coupling (methods run: r²SCAN+SOC) used 96 vCPU-seconds.", "A calculation may also rest on runs that weren't added for it."]}}